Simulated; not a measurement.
{"material": "amorphous SiO₂/largely crystalline HfO₂ with an oxide layer of 75% Ba and 25% La", "family": "dipole layers between amorphous silica and largely crystalline hafnia", "design": {"dopant": "Ba", "codopant": "La", "share": 25}, "added_cations_1e14_per_cm2": {"Ba": 5.44, "La": 1.81}, "method": "Learned potentials made this structure. NEP89 quenched the two films, and PET-MAD relaxed them, and then, with every mass set to 25 u, melted the middle of the stack at 5000 K, held it at 3200 K for 4.5 ps, cooled it to 1400 K in 9 ps and then to 100 K, and relaxed it. r²SCAN at 500 eV (PAW, Γ point, dipole correction) then relaxed it for up to 12 steps, towards 0.12 eV/Å. Atoms tagged 0 stayed where the potentials put them, and those tagged 2 moved as one body. The undoped stacks' and crystalline oxides' values were calculated beforehand in the DFT code, with the same PAW files. A threshold shift is the vacuum step of a blank, which is the same stack with a layer of HfO₂, less this stack's.", "check_against_measurements": "This method missed its check: for six elements, differences between mean shifts were 0.32 V off, where 0.25 was allowed and predicting no change gives 0.44. That supports a large change's direction, and not its size. The other quantities are unchecked. No measured shift was compared for Ba.", "limits": "There is no silicon channel, gate metal or fixed charge, and the layer was put at the interface by hand. The potentials have no explicit long-range electrostatics. PET-MAD's energies favour large dipoles more than r²SCAN's do, so it probably exaggerates differences between layers. The slab's free faces can set its gap. The melt's height is fixed by an assumed volume for each oxide, which the added thickness mostly repeats.", "note": "This is one small glass. Its step scatters from glass to glass by 0.6 to 1.2 V, depending on the layer, so only the mean of many is a prediction. A state's shares are as the DFT code divides it among the atoms, and another division would give other shares.", "zero_of_the_shifts": "The blank only adds HfO₂ to HfO₂, which should shift nothing, yet its vacuum step lies 0.26 ± 0.05 V from that of the stack with no layer, for an unknown cause. So the zero of these shifts is unsure by about that much, and those from the blank were mostly more negative than the measured ones.", "threshold_shift_of_all_cells_V": {"mean": -1.266, "standard_error": 0.076, "cells": 128, "mean_from_the_stack_with_no_layer": -1.001}, "r2SCAN": {"vacuum_step_hafnia_less_silica_eV": -0.058, "slab_gap_eV": 3.399, "highest_filled_state_shares": {"Si": 0.0, "O": 0.95, "Hf": 0.05, "Ba": 0.0, "La": 0.0}, "lowest_empty_state_shares": {"Si": 0.04, "O": 0.47, "Hf": 0.04, "Ba": 0.4, "La": 0.06}, "threshold_shift_V": -1.721, "largest_force_left_eV_per_angstrom": 0.1, "dopants": {"Ba": {"effective_coordination_number": 5.51, "oxygen_bond_angstrom": 2.708, "share_of_its_oxygens_on_Si": 0.52, "share_of_its_oxygens_on_Hf": 0.56}, "La": {"effective_coordination_number": 6.06, "oxygen_bond_angstrom": 2.457, "share_of_its_oxygens_on_Si": 0.15, "share_of_its_oxygens_on_Hf": 0.92}}, "Si_O_Si_bridges": 44, "oxygens_on_one_Si": 8, "O_O_bonds": 0}, "structure_from_the_learned_potentials": {"cell_angstrom": [10.5, 10.5, 30.0], "elements": "Si O O Si O O O O O O O O O O Si O O O O Si O Si O Si O O O Si O O Si O Si Si O O O O O Si O O Si Si Si Si Si O O O O O O Si Si O O O Si Si Si Si O O O O O O Si Si O O O O O Hf O O Hf Hf O O O Hf Hf O Hf O Hf O O Hf O O O O O O O O O O Hf Hf O Hf O Hf Hf Hf O O Hf O O O O O O O O Hf O O O O O O Hf O O Hf O Hf Hf O Hf O Hf Hf Hf O O O Ba O O La O O O O La Ba Ba O O Ba Ba O Ba", "tags": "01100000110010110111111101010010011001101110101111100110110000110000011012222112121222122211122222122121112111112111221112112121122211112221212211111111111111111", "positions_angstrom": [[5.218, 5.362, 8.138], [2.532, 6.345, 11.232], [8.51, 5.153, 10.261], [4.324, 3.213, 6.249], [1.137, 1.319, 6.064], [6.629, 0.207, 6.267], [0.399, 10.289, 8.219], [4.559, 6.758, 7.579], [4.246, 4.109, 11.401], [1.834, 10.126, 12.225], [2.836, 3.386, 5.607], [2.194, 7.564, 6.795], [1.053, 8.398, 10.018], [7.838, 1.337, 8.384], [1.194, 2.882, 9.441], [0.393, 5.968, 9.803], [4.456, 1.588, 6.378], [9.056, 9.132, 9.958], [5.102, 8.455, 13.544], [5.528, 1.386, 14.19], [5.516, 5.406, 9.699], [4.281, 9.935, 9.568], [3.413, 0.64, 10.173], [8.272, 4.185, 11.565], [0.028, 6.51, 5.646], [9.27, 10.169, 12.493], [10.154, 7.907, 7.8], [1.031, 7.004, 10.856], [5.563, 3.87, 5.373], [4.366, 4.037, 7.671], [2.951, 2.885, 13.558], [4.326, 9.26, 6.426], [7.028, 4.199, 6.074], [9.756, 4.997, 9.243], [0.325, 7.187, 12.274], [3.38, 8.829, 8.791], [7.637, 2.713, 6.283], [4.943, 9.227, 10.882], [2.51, 4.442, 13.101], [1.472, 2.885, 6.343], [5.689, 0.402, 12.876], [7.215, 8.746, 12.022], [5.706, 9.362, 12.31], [0.607, 7.782, 6.476], [2.787, 4.754, 11.5], [0.201, 0.11, 6.597], [8.325, 9.762, 11.286], [8.403, 2.627, 10.949], [1.922, 2.56, 14.738], [9.162, 4.347, 12.861], [2.583, 2.034, 12.253], [1.792, 2.91, 7.935], [9.182, 0.542, 6.286], [5.661, 4.137, 10.696], [7.415, 1.79, 9.896], [9.522, 5.233, 7.696], [6.089, 2.761, 9.912], [1.962, 3.921, 10.407], [10.381, 8.952, 9.032], [7.81, 1.194, 6.782], [5.103, 0.162, 6.819], [3.623, 8.076, 7.365], [10.198, 3.441, 9.32], [7.307, 0.388, 10.68], [5.194, 0.178, 8.427], [0.514, 9.245, 5.762], [6.644, 5.122, 7.37], [0.252, 3.848, 5.87], [9.777, 5.136, 6.109], [2.246, 0.794, 11.259], [6.7, 4.435, 11.896], [8.309, 4.967, 5.387], [0.165, 4.506, 20.917], [5.422, 8.413, 22.803], [5.424, 5.694, 22.618], [1.926, 6.949, 24.2], [1.925, 5.695, 22.618], [0.206, 8.915, 15.959], [1.907, 5.794, 20.428], [5.42, 1.693, 24.192], [5.34, 9.333, 18.744], [3.67, 0.4, 24.556], [8.492, 7.236, 16.916], [7.171, 9.531, 23.089], [0.173, 4.286, 23.106], [1.92, 3.168, 22.81], [3.522, 8.053, 18.117], [7.169, 2.84, 24.626], [8.919, 1.693, 24.194], [8.922, 3.172, 22.813], [7.46, 4.437, 20.986], [5.223, 8.908, 15.551], [8.582, 9.68, 18.574], [7.171, 8.095, 24.622], [1.916, 0.445, 22.605], [8.926, 5.7, 22.624], [8.919, 0.446, 22.605], [1.924, 8.415, 22.802], [0.166, 9.906, 20.85], [0.17, 2.84, 24.627], [5.42, 0.442, 22.604], [1.618, 1.918, 19.597], [3.672, 4.283, 23.098], [0.142, 3.273, 19.139], [3.242, 7.03, 19.765], [8.906, 5.851, 20.406], [3.674, 8.097, 24.621], [0.1, 7.374, 17.221], [3.538, 3.135, 19.365], [7.383, 3.118, 19.506], [2.242, 9.562, 18.651], [5.403, 7.458, 16.983], [5.423, 6.947, 24.201], [3.624, 9.56, 21.042], [7.594, 7.052, 19.607], [0.051, 5.856, 15.925], [7.169, 0.399, 24.561], [3.676, 5.652, 24.573], [8.908, 4.491, 18.839], [6.827, 1.218, 19.893], [3.359, 4.373, 20.934], [3.673, 9.532, 23.085], [7.2, 9.496, 21.023], [0.12, 6.724, 19.415], [7.173, 5.652, 24.579], [7.556, 2.501, 17.517], [8.923, 8.418, 22.811], [2.126, 6.855, 17.23], [8.78, 0.082, 20.358], [5.423, 3.167, 22.807], [0.18, 5.653, 24.582], [1.919, 1.693, 24.193], [4.058, 1.231, 19.754], [5.412, 10.358, 20.489], [7.168, 8.216, 18.082], [1.892, 4.468, 18.814], [0.174, 9.534, 23.087], [0.168, 0.398, 24.562], [8.925, 6.95, 24.207], [2.032, 0.093, 20.359], [7.172, 4.286, 23.104], [0.206, 2.988, 17.144], [3.67, 2.841, 24.622], [0.177, 8.096, 24.62], [10.256, 1.934, 12.847], [5.484, 3.462, 18.962], [3.382, 8.97, 16.156], [5.585, 1.483, 17.391], [4.52, 2.666, 13.898], [4.68, 0.481, 15.286], [3.488, 2.771, 17.316], [1.049, 1.502, 10.328], [1.921, 4.487, 16.413], [2.158, 8.28, 13.791], [8.914, 0.518, 16.393], [9.265, 1.964, 19.814], [6.839, 9.675, 16.383], [8.326, 4.554, 16.251], [9.007, 7.429, 13.823], [6.874, 1.867, 14.898], [2.077, 0.667, 16.594]]}, "structure_after_r2SCAN": {"cell_angstrom": [10.5, 10.5, 30.0], "elements": "Si O O Si O O O O O O O O O O Si O O O O Si O Si O Si O O O Si O O Si O Si Si O O O O O Si O O Si Si Si Si Si O O O O O O Si Si O O O Si Si Si Si O O O O O O Si Si O O O O O Hf O O Hf Hf O O O Hf Hf O Hf O Hf O O Hf O O O O O O O O O O Hf Hf O Hf O Hf Hf Hf O O Hf O O O O O O O O Hf O O O O O O Hf O O Hf O Hf Hf O Hf O Hf Hf Hf O O O Ba O O La O O O O La Ba Ba O O Ba Ba O Ba", "tags": "01100000110010110111111101010010011001101110101111100110110000110000011012222112121222122211122222122121112111112111221112112121122211112221212211111111111111111", "positions_angstrom": [[5.218, 5.362, 8.138], [2.442, 6.32, 11.289], [8.496, 5.113, 10.264], [4.324, 3.213, 6.249], [1.137, 1.319, 6.064], [6.629, 0.207, 6.267], [0.399, 10.289, 8.219], [4.559, 6.758, 7.579], [4.204, 4.123, 11.337], [1.748, 10.133, 12.224], [2.836, 3.386, 5.607], [2.194, 7.564, 6.795], [1.041, 8.372, 10.015], [7.838, 1.337, 8.384], [1.174, 2.862, 9.438], [0.375, 5.948, 9.755], [4.456, 1.588, 6.378], [9.054, 9.131, 9.937], [5.033, 8.288, 13.358], [5.535, 1.243, 14.002], [5.534, 5.403, 9.69], [4.302, 9.902, 9.549], [3.426, 0.56, 10.193], [8.237, 4.135, 11.56], [0.028, 6.51, 5.646], [9.228, 10.161, 12.479], [10.154, 7.907, 7.8], [0.953, 6.973, 10.85], [5.563, 3.87, 5.373], [4.366, 4.037, 7.671], [2.982, 2.771, 13.482], [4.326, 9.26, 6.426], [7.028, 4.199, 6.074], [9.736, 4.962, 9.24], [0.162, 7.136, 12.216], [3.38, 8.829, 8.791], [7.637, 2.713, 6.283], [5.005, 9.069, 10.732], [2.532, 4.36, 13.118], [1.472, 2.885, 6.343], [5.568, 0.283, 12.664], [7.218, 8.683, 11.966], [5.676, 9.229, 12.187], [0.607, 7.782, 6.476], [2.74, 4.73, 11.515], [0.201, 0.11, 6.597], [8.306, 9.737, 11.267], [8.374, 2.594, 10.935], [1.896, 2.36, 14.579], [9.104, 4.286, 12.87], [2.648, 2.018, 12.127], [1.792, 2.91, 7.935], [9.182, 0.542, 6.286], [5.634, 4.121, 10.676], [7.387, 1.764, 9.892], [9.522, 5.233, 7.696], [6.063, 2.743, 9.896], [1.885, 3.916, 10.429], [10.381, 8.952, 9.032], [7.81, 1.194, 6.782], [5.103, 0.162, 6.819], [3.623, 8.076, 7.365], [10.172, 3.405, 9.29], [7.284, 0.35, 10.642], [5.194, 0.178, 8.427], [0.514, 9.245, 5.762], [6.644, 5.122, 7.37], [0.252, 3.848, 5.87], [9.777, 5.136, 6.109], [2.226, 0.746, 11.229], [6.666, 4.401, 11.882], [8.309, 4.967, 5.387], [-0.072, 4.168, 20.627], [5.169, 8.044, 22.518], [5.17, 5.325, 22.334], [1.672, 6.579, 23.916], [1.671, 5.326, 22.334], [-0.01, 8.59, 15.692], [1.684, 5.466, 20.175], [5.167, 1.324, 23.907], [5.133, 9.055, 18.443], [3.417, 0.031, 24.272], [8.302, 6.948, 16.638], [6.918, 9.162, 22.804], [-0.081, 3.917, 22.822], [1.666, 2.799, 22.525], [3.321, 7.788, 17.863], [6.915, 2.471, 24.342], [8.666, 1.324, 23.91], [8.668, 2.802, 22.529], [7.22, 4.119, 20.706], [5.083, 8.706, 15.347], [8.404, 9.355, 18.319], [6.918, 7.726, 24.338], [1.662, 0.075, 22.321], [8.673, 5.33, 22.34], [8.665, 0.077, 22.321], [1.671, 8.046, 22.518], [-0.08, 9.558, 20.583], [-0.084, 2.47, 24.343], [5.167, 0.073, 22.32], [1.384, 1.557, 19.26], [3.418, 3.914, 22.814], [-0.088, 2.949, 18.851], [3.022, 6.664, 19.437], [8.672, 5.498, 20.142], [3.42, 7.727, 24.337], [-0.093, 7.074, 17.024], [3.301, 2.801, 19.115], [7.175, 2.778, 19.255], [1.941, 9.204, 18.4], [5.215, 7.189, 16.69], [5.169, 6.578, 23.917], [3.375, 9.206, 20.748], [7.396, 6.716, 19.319], [-0.158, 5.544, 15.768], [6.915, 0.029, 24.277], [3.422, 5.282, 24.289], [8.684, 4.154, 18.566], [6.608, 0.88, 19.681], [3.111, 4.04, 20.67], [3.42, 9.162, 22.8], [6.953, 9.135, 20.731], [-0.081, 6.401, 19.139], [6.92, 5.283, 24.294], [7.299, 2.171, 17.279], [8.67, 8.049, 22.526], [1.965, 6.632, 16.858], [8.535, -0.25, 20.104], [5.169, 2.798, 22.522], [-0.073, 5.283, 24.297], [1.665, 1.324, 23.909], [3.82, 0.876, 19.458], [5.172, 10.012, 20.244], [7.001, 7.91, 17.818], [1.656, 4.15, 18.553], [-0.08, 9.164, 22.802], [-0.086, 0.029, 24.277], [8.672, 6.581, 23.922], [1.774, -0.252, 20.098], [6.918, 3.916, 22.819], [-0.032, 2.652, 16.851], [3.416, 2.472, 24.338], [-0.076, 7.727, 24.336], [10.241, 1.878, 12.83], [5.257, 3.093, 18.771], [3.254, 8.885, 16.0], [5.342, 1.116, 17.261], [4.554, 2.578, 13.814], [4.678, 0.32, 15.066], [3.288, 2.503, 17.089], [1.051, 1.466, 10.282], [1.743, 4.258, 16.182], [1.949, 8.155, 13.786], [8.761, 0.298, 16.151], [9.052, 1.618, 19.518], [6.739, 9.383, 16.124], [8.132, 4.166, 15.937], [8.809, 7.299, 13.856], [6.965, 1.675, 14.549], [1.825, 0.482, 16.47]]}, "run_times": ["melt and quench of 2 cells with the learned potential PET-MAD, 64 runs (161 atoms): 2,527 to 5,559 s each on 4 vCPUs (AMD EPYC, Intel Xeon).", "r²SCAN relaxation, 128 runs (161 atoms): 138 to 1,475 s each on 16 vCPUs (AMD EPYC, Intel Xeon).", "HSE06 single point, 4 runs (161 atoms): 414 to 770 s each on 16 vCPUs (AMD EPYC, Intel Xeon)."]}